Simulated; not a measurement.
{"formula": "CaMg7Si8O24", "space_group": "P1", "property": "orbital make-up of the electronic states", "method": {"name": "r²SCAN, with Löwdin's projections of the states", "program": "our DFT code", "known_error": "In our tests on 61 crystals, our DFT code and VASP agreed within 0.05 eV on a centre and 1 point on a share nine times in ten, but another choice of orbitals often changes a share by 10 to 60% of itself, and typically moves a centre by 0.1 eV, or by 0.3 for an early metal's d and 0.7 for a metal's p."}, "notes": ["Our DFT code projects the states on free atoms' orbitals, made orthogonal by Löwdin's method, and our own script averages over energy, so counts and shares are approximate.", "A shell's centre is the mean energy of the middle 80% of its filled states, over all its element's atoms, and its marks are the means around their 10% and 90% points. Its count includes its share of the bonds, so a formally empty shell has one too.", "What a shell has below the lowest energy that is counted, as in the 2s bands of N, O and F, is left out, so its count can be short.", "Energies are from the valence-band top, and states are counted down to −12 eV. A shell may have gaps between its marks, so its centre is a mean and needn't be a level. Weight in a distant band can pull a mark far out, and the centre too.", "The shares of the highest filled and the lowest empty state are means over any states that are degenerate with them. Those within 0.3 eV can differ, since a flatter band nearby can outweigh that state.", "The empty d shell of Ca is projected on for the shares, and not for the counts.", "The d shell of Ca is wide enough to take in part of the neighbours' states, so its weight in the filled states can be too high.", "The remaining notes are on the crystal's structure and ground state.", "The gap in r²SCAN is typically 20 to 30% too narrow, by our tests."], "caution": "Some of these results are doubtful; see the notes after them.", "structure": {"cell": {"a": 5.233, "b": 8.861, "c": 9.451, "alpha": 89.68, "beta": 76.83, "gamma": 89.92}, "sites": [["Ca", "1a", -0.0006, 0.0016, -0.0025], ["Mg", "1a", 0.4361, 0.4761, 0.5145], ["Mg", "1a", 0.4447, 0.1156, 0.5124], ["Mg", "1a", 0.4901, 0.8053, 0.0118], ["Mg", "1a", 0.4939, 0.4549, 0.0145], ["Mg", "1a", 0.9409, 0.9511, 0.5115], ["Mg", "1a", 0.943, 0.3112, 0.5122], ["Mg", "1a", 0.9936, 0.6188, 0.0101], ["Si", "1a", 0.1603, 0.3033, 0.81], ["Si", "1a", 0.2168, 0.6239, 0.3068], ["Si", "1a", 0.2393, 0.1243, 0.2232], ["Si", "1a", 0.2845, 0.7949, 0.7095], ["Si", "1a", 0.6565, 0.1192, 0.8031], ["Si", "1a", 0.7166, 0.8035, 0.3048], ["Si", "1a", 0.7339, 0.3099, 0.221], ["Si", "1a", 0.782, 0.6218, 0.7103], ["O", "1a", 0.1035, 0.6594, 0.6563], ["O", "1a", 0.164, 0.1251, 0.3983], ["O", "1a", 0.1725, 0.4632, 0.3845], ["O", "1a", 0.2143, 0.792, 0.8852], ["O", "1a", 0.2147, 0.4477, 0.8981], ["O", "1a", 0.2169, 0.9459, 0.6309], ["O", "1a", 0.2245, 0.308, 0.6347], ["O", "1a", 0.2786, 0.6239, 0.1312], ["O", "1a", 0.2827, 0.9639, 0.1473], ["O", "1a", 0.3464, 0.17, 0.8596], ["O", "1a", 0.4705, 0.6863, 0.3697], ["O", "1a", 0.4909, 0.2362, 0.1569], ["O", "1a", 0.6043, 0.757, 0.6538], ["O", "1a", 0.6582, 0.3071, 0.396], ["O", "1a", 0.6757, 0.9645, 0.3821], ["O", "1a", 0.6894, 0.9613, 0.8757], ["O", "1a", 0.711, 0.6171, 0.8868], ["O", "1a", 0.7145, 0.4734, 0.631], ["O", "1a", 0.7303, 0.1243, 0.6279], ["O", "1a", 0.7636, 0.4683, 0.1392], ["O", "1a", 0.7765, 0.7982, 0.1299], ["O", "1a", 0.852, 0.2402, 0.8656], ["O", "1a", 0.9718, 0.7416, 0.3679], ["O", "1a", 0.9939, 0.2027, 0.1638]], "relaxed_in": "r²SCAN", "starting_structure": "a calculated one from the Materials Project"}, "values": {"filled_shells": {"Si 3p": {"electrons_per_atom": 0.9, "centre_eV": -4.34, "lower_mark_eV": -6.7, "upper_mark_eV": -1.8}, "O 2p": {"electrons_per_atom": 5.3, "centre_eV": -2.53, "lower_mark_eV": -5.7, "upper_mark_eV": -0.6}}, "shares_within_0.3_eV_of_the_valence_band_top_percent": {"O 2p": 97, "Si 3p": 1, "the rest": 2}, "shares_within_0.3_eV_of_the_conduction_band_bottom_percent": {"O 2p": 3, "Si 3p": 2, "Ca 3d": 1, "the rest": 94}, "shares_of_the_highest_filled_state_percent": {"O 2p": 98, "Si 3p": 1, "the rest": 1}, "shares_of_the_lowest_empty_state_percent": {"Si 3p": 1, "O 2p": 1, "Ca 3d": 1, "the rest": 97}}, "ground_state": {"method": "r²SCAN", "program": "our DFT code", "energy_above_hull_meV_per_atom": 11, "magnetic_order": "none"}, "notes_on_the_results": {"notes": ["The rest of the states lies in shells that aren't named, such as most elements' outer s, or in no orbital, as between the atoms. At the conduction-band bottom it is so large that the named shells are a poor description. Most metals' empty p shells aren't projected on, so their neighbours' counts and shares take in part of that weight."]}, "run_times": {"this_property": ["Our DFT code, r²SCAN single point with density of states, 2 runs (40 atoms, 45 k-points, 462-point k-mesh for the density of states): 3.9 to 4.3 min each on 16 vCPUs (AMD EPYC).", "Of these, the runs added for the analysis of the shells (methods run: r²SCAN) used 69 vCPU-minutes.", "Of these, the runs added for the analysis of the band edges (methods run: r²SCAN) used 63 vCPU-minutes.", "A calculation may also rest on runs that weren't added for it."]}}